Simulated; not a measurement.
{"material": "amorphous La₇₈Ta₁₄Zr₈ oxide", "nominal_atomic_percent": {"La": 29.1, "O": 62.69, "Ta": 5.22, "Zr": 2.99}, "how_its_cells_were_made": "The learned potential PET-MAD-S 1.6 cooled 6 melts of about 99 atoms (starting temperature 3600 to 4400 K) at 84 to 250 K/ps, with its pressure corrected to DFT's, to 45% of their starting temperature, and then to 300 K in a few ps. VASP, in r²SCAN+rVV10 without spin, then relaxed each glass's atoms and volume at 0 K. Springs kept the hot anions from pairing. So fast a quench leaves more disorder than a real glass has, and the composition may really crystallise or unmix.", "cell": "Number 6 of 6. One cell's values scatter about the glass's.", "atoms_in_the_cell": {"La": 29, "O": 62, "Ta": 5, "Zr": 3}, "structure": {"method": "A learned potential's quench, last relaxed in r²SCAN+rVV10 by our DFT code.", "cubic_cell_side_angstrom": 11.711, "positions_angstrom": {"La": [[10.75, 8.67, 2.44], [2.24, 2.11, 0.32], [6.39, 7.27, 3.52], [1.22, 6.31, 0.49], [7.26, 10.11, 0.01], [0.97, 0.2, 8.72], [8.36, 2.52, 4.1], [4.91, 9.56, 6.24], [0.64, 4.86, 5.23], [9.87, 6.02, 9.07], [6.17, 1.88, 1.27], [7.74, 5.63, 0.52], [8.43, 2.43, 10.02], [4.01, 10.66, 10.0], [4.53, 7.44, 0.3], [10.5, 11.47, 5.74], [4.02, 10.62, 2.03], [1.52, 4.57, 9.22], [1.03, 8.25, 7.92], [4.15, 2.13, 7.65], [9.02, 8.04, 6.02], [4.87, 1.54, 4.54], [3.93, 4.52, 2.88], [4.91, 4.22, 10.41], [1.19, 1.78, 3.77], [7.29, 0.33, 7.42], [10.71, 3.66, 1.04], [6.91, 4.73, 6.72], [7.73, 10.63, 3.53]], "O": [[8.23, 0.41, 5.23], [10.74, 6.68, 4.75], [6.93, 3.51, 11.44], [8.65, 4.37, 2.29], [0.92, 4.08, 11.54], [5.28, 11.57, 0.14], [9.61, 1.28, 7.69], [2.71, 5.93, 4.78], [10.35, 8.17, 8.12], [6.92, 8.91, 5.13], [5.68, 5.91, 1.7], [6.22, 9.75, 8.13], [11.59, 2.28, 6.03], [10.38, 4.0, 4.16], [8.24, 1.09, 2.31], [3.0, 6.81, 2.31], [0.05, 8.22, 0.34], [5.73, 0.01, 3.06], [2.99, 2.57, 5.47], [3.2, 5.84, 10.87], [4.81, 7.43, 7.73], [5.22, 0.11, 6.32], [6.24, 6.32, 10.39], [9.02, 10.22, 7.32], [8.61, 7.17, 2.55], [4.19, 8.91, 3.83], [9.78, 9.6, 4.47], [0.43, 10.44, 7.07], [4.2, 3.28, 0.81], [8.11, 5.8, 4.85], [2.93, 8.09, 6.01], [1.95, 0.04, 10.94], [0.24, 1.77, 1.55], [2.87, 9.28, 0.37], [2.05, 5.91, 7.29], [9.12, 10.29, 1.54], [11.11, 10.32, 9.94], [1.19, 8.67, 3.62], [4.55, 4.71, 7.63], [3.17, 0.14, 8.23], [7.78, 6.8, 7.81], [9.67, 1.64, 0.09], [1.66, 3.88, 3.04], [10.62, 0.75, 3.59], [3.08, 0.98, 2.65], [5.56, 8.92, 10.55], [9.45, 4.65, 10.91], [6.11, 8.97, 1.71], [10.99, 5.96, 2.09], [1.98, 9.48, 9.5], [3.11, 2.83, 9.68], [6.25, 2.11, 8.86], [0.01, 2.54, 8.99], [5.19, 5.97, 5.24], [0.37, 6.47, 9.74], [8.94, 3.87, 8.04], [8.39, 11.24, 9.77], [5.94, 3.07, 3.18], [11.31, 4.76, 7.41], [6.67, 2.67, 5.91], [8.38, 8.51, 10.04], [0.09, 10.7, 1.35]], "Ta": [[9.59, 5.68, 3.5], [3.83, 6.19, 6.61], [10.63, 2.9, 7.53], [9.49, 9.8, 9.11], [2.7, 7.76, 4.0]], "Zr": [[10.28, 0.4, 1.61], [1.0, 9.88, 11.45], [6.46, 7.87, 8.98]]}}, "density": {"method": "The volume that VASP's r²SCAN+rVV10 gave after the learned potential's quench.", "known_error": "It was 4% from the measured density (root mean square) in 45 oxide glasses and dense films.", "g_per_cm3": 6.41}, "thermal_conductivity": {"method": "Calculated by the harmonic theory of Allen and Feldman, in r²SCAN+rVV10 without spin, by our plane-wave PAW DFT code. That relaxed the cell's atoms again at its volume, to 0.003 eV/Å, and found its force constants by perturbation theory, at 500 eV and Γ. They were interpolated to 4×4×4 wavevectors, with the long-ranged forces of the Born charges. A mode's diffusivity sums its couplings to the others by the heat flux, and we gave that sum's delta function a Gaussian's standard deviation of 0.87 meV, which is four spacings of the lower half of the modes. The modes have Bose–Einstein statistics, and the structure is frozen at every temperature. Anharmonicity, the long free paths of sound waves, any electrons' heat and a film's interfaces are left out.", "known_error": "It usually reads low, and it failed its check on films. For about 55 bulk oxide glasses at room temperature, it gave a median 0.8 of the measured value, and 0.65 to 1.1 for eight in ten. About a quarter of those were measured as diffusivities, which we multiplied by our own heat capacities. For 19 oxide and nitride films the median was 0.8 too, but that range was 0.5 to 1.6, and it predicted the changes between one laboratory's films no better than assuming none. In–Zn and In–Ga–Zn oxides read 0.45 to 0.75, and no oxide of Hf or Zr could be checked. Other temperatures are nearly unchecked, and the cold values can be much lower still, as Si₃N₄'s was at 100 K.", "at_300_k_w_per_m_k": 0.718, "along_x_y_and_z_at_300_k_w_per_m_k": [0.752, 0.688, 0.714], "by_temperature_w_per_m_k": {"100 K": 0.411, "150 K": 0.538, "200 K": 0.623, "250 K": 0.68, "300 K": 0.718, "400 K": 0.763, "500 K": 0.787, "600 K": 0.801}}, "dielectric_response": {"method": "Perturbation theory in r²SCAN+rVV10 by our DFT code, on a shifted 2×2×2 mesh, with the ions' part from the harmonic modes at Γ. One soft mode can dominate that part in a cell.", "known_error": "These weren't themselves checked against measurements. In 356 oxide cells both constants were a median 2% above those of a method in VASP, whose static constant erred by about 25% against measured oxides. That one was 1.6 to 1.8 times too high for five of nine films with much La or Zr, and only 0.4 to 0.6 of the four highest measured constants, those of Nb₂O₅, SrTa₂O₆, LaLuO₃ and a bismuth borate.", "electronic_dielectric_constant": 4.24, "static_dielectric_constant": 23.7, "mean_born_charges_e": {"La": 4.11, "O": -2.6, "Ta": 5.23, "Zr": 5.22}}, "notes_on_the_results": {"remarks": ["2 of the 6 melts showed Bragg peaks at first, and ended amorphous only when cooled again, faster."]}, "run_times": ["r²SCAN+rVV10 relaxation, perturbation theory with a field and Allen–Feldman sums in our DFT code (99 atoms): 736 s on 16 vCPUs (AMD EPYC)."]}